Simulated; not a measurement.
{"material": "Cmc2₁ WP₂(010) on Fm-3m HoAs(100)", "family": "joints between two conductors", "design": {"substrate": "HoAs", "film": "WP2", "fit": 1}, "method": "One abrupt interface between two stoichiometric slabs in vacuum, at 0 K, with the film strained to the substrate. Indices are on the axes of each space group's standard setting. Each crystal was relaxed beforehand in r²SCAN+rVV10 in VASP. The learned potential PET-MAD ranked its faces and endings, and with D3 chose the arrangement, and but for magnetic metals and some other magnets set the film's thinning and inner displacements and each slab's far face, which DFT holds as they are. r²SCAN+rVV10 in our DFT code (PAW, 480 eV, dipole correction) relaxed up to 6 Å on each side of the interface, and the same atoms of each slab alone, for up to three pairs of endings. The values are those of the pair with the highest work of separation less the cost of its two cuts, which is the potential's less what the bare slabs gain in DFT.", "check_against_measurements": {"summary": "The works were compared with published values for 30 pairs. The 6 pairs of solid elements, whose values rest on estimated surface energies, were 0.27 J/m² off (root mean square), but the 24 of a metal on a carbide, nitride or boride, mostly measured as liquid drops and then raised by 28% (the median by which the solid metals' calculated surface energies exceed their liquids' measured surface tensions), were 1.3 J/m² too high on average, and their differences hardly beat predicting none (1.15 against 1.26 J/m²). The work functions of 41 faces, nearly all of elements, were 0.31 eV off, and 0.11 eV too low on average. Works between other compounds, and the distance, are unchecked. About a fifth of the library was added after this comparison: most of its magnets, ordered alloys and semimetals, every crystal of over 24 atoms, and those with Pr, Nd or a noble gas.", "properties": {"work of separation": {"bar": "missed, with an error in a change of 1.18 J/m², against a bar of 0.45 and 1.44 for predicting no change", "least_change_taken_as_resolved": "1.45 J/m²"}, "contact potential": {"bar": "missed, with an error in a change of 0.41 eV, against a bar of 0.30 and 0.82 for predicting no change", "least_change_taken_as_resolved": "0.45 eV"}}}, "known_limit": "Where our DFT code holds a lanthanide's 4f shell in the core, it uses pslibrary's PAW files with an added f projector. That projector was set by agreement with VASP, so a repeat in VASP isn't wholly independent.", "warnings": ["The 4f electrons of Ho are held in the core, as for a trivalent atom, by pslibrary's PAW files with an added f projector that was set by agreement with VASP.", "Nothing tests how far the two crystals would react in time, or whether this interface could be grown. Other faces, endings or oxygen contents can give very different values."], "caution": "Some of these results are doubtful; see the notes after them.", "substrate": {"formula": "HoAs", "space_group": "Fm-3m", "lattice_lengths_A": [5.763, 5.763, 5.763], "face": "(100)", "cells_in_the_ending": 1, "outer_planes_before_relaxing": "HoAs, HoAs at 2.9 Å", "on_the_relaxed_bare_face": "each element's outermost atom lies at a depth of 0.0 Å for As and 0.2 Å for Ho", "bare_work_function_eV": 4.04}, "film": {"formula": "WP2", "space_group": "Cmc2_1", "lattice_lengths_A": [3.172, 11.144, 4.972], "face": "(010)", "cells_in_the_ending": 1, "outer_planes_before_relaxing": "P, WP at 1.3 Å", "on_the_relaxed_bare_face": "each element's outermost atom lies at a depth of 0.0 Å for P and 1.3 Å for W", "note": "The lattice lengths are the unstrained crystal's, and the bare levels the strained film's.", "bare_work_function_eV": 4.9}, "fit": "8 cells of WP₂(010) on 8 of HoAs(100), with [20-1] along [011], in 132.9 Å² and 208 atoms; the film is strained by +4.2% and +1.0% in the plane and −1.1% along its normal", "values": {"work_of_separation_J_per_m2": 0.9, "shortest_distance_across_A": 2.32, "contact_potential_eV": 0.86}, "standard_errors": {}, "definitions": {"work_of_separation_J_per_m2": "The energy to part the interface into two relaxed slabs, with the film still strained.", "shortest_distance_across_A": "The shortest distance between an atom of the substrate and one of the film.", "contact_potential_eV": "The film's work function less the substrate's, on the bare faces that join."}, "search": ["the learned potential PET-MAD, with D3's dispersion, relaxed 32 placings, and has a work of separation of 1.07 J/m² for this one", "HoAs ends, before relaxing and in one cell of its face, in HoAs, HoAs at 2.9 Å", "WP₂ ends, before relaxing and in one cell of its face, in P, WP at 1.3 Å", "the potential has no spin, and was given Y in place of Ho"], "other_endings": [], "bonding": "shortest distance across 2.32 Å (P–As, the film's atom first); contacts within 1.17 times their covalent radii and 0.7 Å of both atoms' shortest: P–As 1.5 per nm² at 2.32–2.40 Å, P–Ho 7.5 per nm² at 2.69–3.41 Å, W–Ho 1.5 per nm² at 3.45–3.46 Å", "structure": {"cell_A": [[-8.151, 0.0, 0.0], [-4.075, -16.301, 0.0], [0.0, 0.0, 40.32]], "symbols": "Ho As Ho As Ho As Ho As Ho As Ho As Ho As Ho As Ho As Ho As Ho As Ho As Ho As Ho As Ho As Ho As Ho As Ho As Ho As Ho As Ho As Ho As Ho As Ho As Ho As Ho As Ho As Ho As Ho As Ho As Ho As Ho As P W P P W P P W P P W P P W P P W P P W P P W P P W P P W P P W P P W P P W P P W P P W P P W P P W P P W P P W P P W P P W P P W P P W P P W P P W P P W P P W P P W P P W P P W P P W P P W P P W P P W P P W P P W P P W P P W P P W P P W P P W P P W P P W P P W P P W P P W P P W P P W P", "substrate_atoms": 64, "positions_from_the_learned_potential_A": [[-6.12, -10.18, 7.04], [-8.15, -12.22, 6.89], [-8.15, -12.22, 9.84], [-6.12, -10.18, 9.87], [-6.11, -10.2, 12.78], [-8.15, -12.22, 12.83], [-8.06, -12.33, 15.88], [-6.12, -10.17, 15.63], [-6.12, -6.11, 7.04], [-8.15, -8.15, 6.89], [-8.15, -8.15, 9.84], [-6.12, -6.11, 9.87], [-6.09, -6.09, 12.73], [-8.15, -8.14, 12.67], [-8.15, -8.13, 15.46], [-6.17, -6.01, 15.81], [-6.12, -2.03, 7.04], [-8.15, -4.07, 6.89], [-8.15, -4.07, 9.84], [-6.12, -2.03, 9.87], [-6.12, -2.03, 12.78], [-8.15, -4.09, 12.83], [-8.34, -3.96, 15.89], [-6.05, -2.15, 15.61], [-10.19, -10.18, 7.04], [-4.08, -12.22, 6.89], [-4.08, -12.22, 9.84], [-10.19, -10.18, 9.87], [-10.2, -10.21, 12.73], [-4.08, -12.22, 12.7], [-4.08, -12.25, 15.55], [-10.19, -10.17, 15.74], [-2.04, -6.11, 7.04], [-4.08, -8.15, 6.89], [-4.08, -8.15, 9.84], [-2.04, -6.11, 9.87], [-2.04, -6.1, 12.78], [-4.08, -8.15, 12.82], [-4.13, -8.14, 15.75], [-2.07, -6.19, 15.65], [-2.04, -2.03, 7.04], [-4.08, -4.07, 6.89], [-4.08, -4.07, 9.84], [-2.04, -2.03, 9.87], [-2.02, -2.02, 12.75], [-4.07, -4.08, 12.72], [-4.03, -4.03, 15.58], [-2.14, -1.93, 15.54], [-6.12, -14.26, 7.04], [-8.15, -16.3, 6.89], [-8.15, -16.3, 9.84], [-6.12, -14.26, 9.87], [-6.13, -14.28, 12.74], [-8.16, -16.3, 12.76], [-8.2, -16.25, 15.77], [-5.98, -14.38, 15.55], [-10.19, -14.26, 7.04], [-4.08, -16.3, 6.89], [-4.08, -16.3, 9.84], [-10.19, -14.26, 9.87], [-10.17, -14.27, 12.78], [-12.21, -16.3, 12.8], [-8.02, -0.09, 15.86], [-10.18, -14.17, 15.62], [-3.77, -8.24, 33.43], [-9.85, -8.25, 32.09], [-9.94, -10.84, 32.13], [-3.35, -8.77, 30.4], [-5.77, -8.27, 30.23], [-10.51, -10.14, 29.04], [-5.17, -9.08, 27.9], [-2.98, -9.29, 26.75], [-3.1, -11.86, 26.47], [-4.63, -9.82, 24.97], [-4.51, -7.26, 24.68], [-3.65, -11.12, 23.53], [-3.88, -8.1, 22.39], [-9.86, -8.27, 21.19], [-9.97, -10.83, 21.05], [-3.33, -8.78, 19.28], [-5.74, -8.26, 19.34], [-10.33, -10.35, 18.07], [-6.32, -10.28, 33.43], [-4.25, -10.29, 32.09], [-4.34, -12.88, 32.13], [-5.9, -10.81, 30.4], [-8.32, -10.31, 30.23], [-4.91, -12.17, 29.04], [-7.72, -11.12, 27.9], [-5.53, -11.33, 26.75], [-5.65, -13.9, 26.47], [-7.18, -11.86, 24.97], [-7.06, -9.3, 24.68], [-6.2, -13.16, 23.53], [-6.43, -10.13, 22.4], [-4.22, -10.29, 21.21], [-4.37, -12.86, 21.05], [-5.87, -10.83, 19.39], [-8.31, -10.34, 19.38], [-4.86, -12.32, 18.13], [-1.74, -0.09, 33.43], [-7.81, -0.1, 32.09], [-7.9, -2.69, 32.13], [-1.31, -0.62, 30.4], [-3.73, -0.12, 30.23], [-8.47, -1.99, 29.04], [-3.14, -0.93, 27.9], [-0.94, -1.14, 26.75], [-1.06, -3.71, 26.47], [-2.59, -1.67, 24.97], [-6.55, -15.41, 24.68], [-1.61, -2.97, 23.53], [-5.94, -16.25, 22.4], [-7.83, -0.12, 21.21], [-7.94, -2.65, 21.05], [-1.35, -0.63, 19.34], [-3.77, -0.09, 19.27], [-8.34, -2.05, 18.07], [-8.87, -12.31, 33.43], [-6.79, -12.33, 32.09], [-6.88, -14.92, 32.13], [-8.44, -12.85, 30.4], [-10.87, -12.34, 30.23], [-7.46, -14.21, 29.04], [-10.27, -13.16, 27.9], [-8.08, -13.37, 26.75], [-8.2, -15.94, 26.47], [-9.72, -13.9, 24.97], [-9.61, -11.33, 24.68], [-8.74, -15.2, 23.53], [-8.99, -12.19, 22.41], [-6.8, -12.36, 21.22], [-6.94, -14.91, 21.03], [-8.43, -12.87, 19.36], [-10.86, -12.36, 19.35], [-7.32, -14.32, 17.98], [-4.28, -2.13, 33.43], [-2.21, -2.14, 32.09], [-2.3, -4.73, 32.13], [-3.86, -2.66, 30.4], [-6.28, -2.16, 30.23], [-2.87, -4.02, 29.04], [-5.68, -2.97, 27.9], [-3.49, -3.18, 26.75], [-3.61, -5.75, 26.47], [-5.14, -3.71, 24.97], [-5.02, -1.14, 24.68], [-4.16, -5.01, 23.53], [-4.4, -1.98, 22.39], [-2.22, -2.14, 21.22], [-2.35, -4.72, 20.98], [-3.81, -2.65, 19.34], [-6.28, -2.17, 19.36], [-2.73, -4.14, 18.02], [-11.42, -14.35, 33.43], [-9.34, -14.36, 32.09], [-5.36, -0.65, 32.13], [-10.99, -14.89, 30.4], [-5.26, -14.38, 30.23], [-10.0, -16.25, 29.04], [-4.67, -15.19, 27.9], [-10.62, -15.41, 26.75], [-6.67, -1.67, 26.47], [-4.12, -15.94, 24.97], [-4.0, -13.37, 24.68], [-7.22, -0.93, 23.53], [-11.53, -14.21, 22.41], [-9.34, -14.38, 21.22], [-5.39, -0.63, 21.02], [-10.98, -14.9, 19.37], [-5.28, -14.39, 19.36], [-5.94, -0.11, 18.04], [-6.83, -4.16, 33.43], [-4.76, -4.18, 32.09], [-4.85, -6.77, 32.13], [-6.41, -4.7, 30.4], [-8.83, -4.19, 30.23], [-5.42, -6.06, 29.04], [-8.23, -5.01, 27.9], [-6.04, -5.22, 26.75], [-6.16, -7.79, 26.47], [-7.69, -5.75, 24.97], [-7.57, -3.18, 24.68], [-6.71, -7.05, 23.53], [-6.95, -4.02, 22.4], [-4.76, -4.2, 21.18], [-4.85, -6.73, 21.01], [-6.43, -4.69, 19.32], [-8.8, -4.14, 19.32], [-5.4, -6.25, 18.05], [-9.38, -6.2, 33.43], [-7.3, -6.21, 32.09], [-7.39, -8.8, 32.13], [-8.95, -6.74, 30.4], [-3.23, -6.23, 30.23], [-7.97, -8.1, 29.04], [-2.63, -7.04, 27.9], [-8.59, -7.26, 26.75], [-8.7, -9.82, 26.47], [-2.08, -7.79, 24.97], [-1.97, -5.22, 24.68], [-9.25, -9.08, 23.53], [-9.51, -6.06, 22.38], [-7.29, -6.21, 21.21], [-7.42, -8.76, 21.05], [-8.93, -6.73, 19.36], [-3.25, -6.27, 19.25], [-7.88, -8.25, 18.13]], "relaxed_positions_A": [[-6.12, -10.18, 7.04], [-8.15, -12.22, 6.89], [-8.15, -12.22, 9.84], [-6.12, -10.18, 9.87], [-6.11, -10.19, 12.75], [-8.15, -12.21, 12.79], [-8.07, -12.28, 15.76], [-6.12, -10.14, 15.62], [-6.12, -6.11, 7.04], [-8.15, -8.15, 6.89], [-8.15, -8.15, 9.84], [-6.12, -6.11, 9.87], [-6.1, -6.09, 12.69], [-8.16, -8.14, 12.64], [-8.16, -8.12, 15.37], [-6.2, -6.01, 15.68], [-6.12, -2.03, 7.04], [-8.15, -4.07, 6.89], [-8.15, -4.07, 9.84], [-6.12, -2.03, 9.87], [-6.12, -2.03, 12.78], [-8.15, -4.08, 12.78], [-8.31, -3.96, 15.75], [-6.05, -2.15, 15.72], [-10.19, -10.18, 7.04], [-4.08, -12.22, 6.89], [-4.08, -12.22, 9.84], [-10.19, -10.18, 9.87], [-10.2, -10.2, 12.67], [-4.08, -12.22, 12.66], [-4.07, -12.21, 15.47], [-10.22, -10.12, 15.63], [-2.04, -6.11, 7.04], [-4.08, -8.15, 6.89], [-4.08, -8.15, 9.84], [-2.04, -6.11, 9.87], [-2.05, -6.09, 12.74], [-4.09, -8.14, 12.74], [-4.15, -8.1, 15.62], [-2.07, -6.17, 15.65], [-2.04, -2.03, 7.04], [-4.08, -4.07, 6.89], [-4.08, -4.07, 9.84], [-2.04, -2.03, 9.87], [-2.02, -2.02, 12.74], [-4.07, -4.07, 12.69], [-4.04, -4.04, 15.5], [-2.15, -1.9, 15.53], [-6.12, -14.26, 7.04], [-8.15, -16.3, 6.89], [-8.15, -16.3, 9.84], [-6.12, -14.26, 9.87], [-6.12, -14.27, 12.73], [-8.16, -16.3, 12.74], [-8.19, -16.21, 15.7], [-5.95, -14.32, 15.54], [-10.19, -14.26, 7.04], [-4.08, -16.3, 6.89], [-4.08, -16.3, 9.84], [-10.19, -14.26, 9.87], [-10.16, -14.26, 12.76], [-12.19, -16.3, 12.76], [-8.06, -0.06, 15.68], [-10.19, -14.14, 15.63], [-3.79, -8.26, 33.31], [-9.86, -8.27, 31.97], [-9.95, -10.86, 32.01], [-3.36, -8.79, 30.28], [-5.79, -8.29, 30.11], [-10.53, -10.15, 28.92], [-5.19, -9.1, 27.78], [-3.0, -9.31, 26.63], [-3.11, -11.88, 26.35], [-4.64, -9.84, 24.84], [-4.53, -7.28, 24.56], [-3.66, -11.14, 23.41], [-3.9, -8.12, 22.28], [-9.87, -8.3, 21.07], [-9.98, -10.88, 20.91], [-3.32, -8.83, 19.19], [-5.73, -8.27, 19.21], [-10.35, -10.33, 17.94], [-6.33, -10.29, 33.31], [-4.26, -10.31, 31.97], [-4.35, -12.9, 32.01], [-5.91, -10.83, 30.28], [-8.33, -10.32, 30.11], [-4.92, -12.19, 28.92], [-7.74, -11.14, 27.78], [-5.54, -11.35, 26.63], [-5.66, -13.92, 26.35], [-7.19, -11.88, 24.84], [-7.07, -9.31, 24.56], [-6.21, -13.18, 23.41], [-6.45, -10.16, 22.29], [-4.24, -10.33, 21.08], [-4.38, -12.91, 20.9], [-5.9, -10.84, 19.3], [-8.33, -10.37, 19.26], [-4.93, -12.28, 18.01], [-1.75, -0.11, 33.31], [-7.83, -0.12, 31.97], [-7.92, -2.71, 32.01], [-1.32, -0.64, 30.28], [-3.75, -0.14, 30.11], [-8.49, -2.0, 28.92], [-3.15, -0.95, 27.78], [-0.96, -1.16, 26.63], [-1.08, -3.73, 26.35], [-2.6, -1.69, 24.84], [-6.56, -15.43, 24.56], [-1.63, -2.99, 23.41], [-5.96, -16.27, 22.28], [-7.84, -0.15, 21.07], [-7.92, -2.69, 20.89], [-1.37, -0.66, 19.25], [-3.78, -0.12, 19.13], [-8.42, -2.06, 17.94], [-8.88, -12.33, 33.31], [-6.81, -12.34, 31.97], [-6.9, -14.93, 32.01], [-8.46, -12.87, 30.28], [-10.88, -12.36, 30.11], [-7.47, -14.23, 28.92], [-10.28, -13.17, 27.78], [-8.09, -13.39, 26.63], [-8.21, -15.95, 26.35], [-9.74, -13.92, 24.84], [-9.62, -11.35, 24.56], [-8.76, -15.22, 23.41], [-9.01, -12.21, 22.31], [-6.81, -12.39, 21.09], [-6.94, -14.95, 20.89], [-8.46, -12.91, 19.29], [-10.89, -12.38, 19.18], [-7.44, -14.3, 17.89], [-4.3, -2.14, 33.31], [-2.22, -2.16, 31.97], [-2.31, -4.74, 32.01], [-3.87, -2.68, 30.28], [-6.29, -2.17, 30.11], [-2.88, -4.04, 28.92], [-5.7, -2.99, 27.78], [-3.51, -3.2, 26.63], [-3.62, -5.77, 26.35], [-5.15, -3.73, 24.84], [-5.04, -1.16, 24.56], [-4.17, -5.03, 23.41], [-4.42, -2.01, 22.27], [-2.22, -2.17, 21.1], [-2.33, -4.75, 20.86], [-3.8, -2.68, 19.25], [-6.29, -2.18, 19.14], [-2.78, -4.13, 17.92], [-11.43, -14.37, 33.31], [-9.35, -14.38, 31.97], [-5.37, -0.67, 32.01], [-11.0, -14.9, 30.28], [-5.28, -14.4, 30.11], [-10.02, -16.27, 28.92], [-4.68, -15.21, 27.78], [-10.64, -15.43, 26.63], [-6.68, -1.69, 26.35], [-4.13, -15.95, 24.84], [-4.02, -13.39, 24.56], [-7.23, -0.95, 23.41], [-11.56, -14.24, 22.3], [-9.36, -14.41, 21.11], [-5.39, -0.68, 20.87], [-11.0, -14.92, 19.3], [-5.31, -14.39, 19.17], [-5.98, -0.06, 17.93], [-6.84, -4.18, 33.31], [-4.77, -4.19, 31.97], [-4.86, -6.78, 32.01], [-6.42, -4.72, 30.28], [-8.84, -4.21, 30.11], [-5.43, -6.08, 28.92], [-8.24, -5.02, 27.78], [-6.05, -5.24, 26.63], [-6.17, -7.8, 26.35], [-7.7, -5.77, 24.84], [-7.58, -3.2, 24.56], [-6.72, -7.06, 23.41], [-6.96, -4.04, 22.28], [-4.76, -4.23, 21.04], [-4.84, -6.78, 20.88], [-6.43, -4.75, 19.2], [-8.8, -4.16, 19.16], [-5.4, -6.27, 17.93], [-9.39, -6.22, 33.31], [-7.32, -6.23, 31.97], [-7.41, -8.82, 32.01], [-8.97, -6.75, 30.28], [-3.24, -6.25, 30.11], [-7.98, -8.12, 28.92], [-2.64, -7.06, 27.78], [-8.6, -7.27, 26.63], [-8.72, -9.84, 26.35], [-2.1, -7.8, 24.84], [-1.98, -5.24, 24.56], [-9.27, -9.1, 23.41], [-9.51, -6.07, 22.27], [-7.29, -6.24, 21.08], [-7.43, -8.8, 20.92], [-8.93, -6.76, 19.27], [-3.25, -6.29, 19.13], [-7.91, -8.24, 18.04]], "largest_force_eV_per_A": 0.093}, "notes_on_the_results": {"warnings": ["HoAs has few states at its Fermi level, which its faces, strain or doping can therefore move, and it's calculated without spin–orbit coupling."]}, "run_times": ["structure search with the learned potential PET-MAD and D3 (208 atoms): 474 s on 16 vCPUs (AMD EPYC).", "r²SCAN+rVV10 relaxation of a slab in our DFT code, 3 runs (64 to 208 atoms): 59 to 1,096 s each on 16 vCPUs (AMD EPYC).", "r²SCAN+rVV10 single point of a slab in our DFT code, 2 runs (144 to 208 atoms): 140 to 558 s each on 60 vCPUs (AMD EPYC, Intel Xeon).", "r²SCAN+rVV10 single point of a slab in our DFT code (64 atoms): 158 s on 16 vCPUs (AMD EPYC)."]}